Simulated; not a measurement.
{"formula": "Ag7NiF12", "space_group": "R-3", "property": "core-level shift in X-ray photoemission", "of": {"line": "F 1s", "reference": "LiF, in space group 225"}, "method": {"name": "r²SCAN without a U or spin–orbit coupling, with a core electron lifted to the Fermi level on one atom in a supercell of 40 atoms, and the valence electrons relaxed (ΔSCF). Our own script subtracts the reference crystal's result", "program": "VASP 6.6.1, with our DFT code and pydefect 0.10.1 for a charged supercell's images", "known_error": "We have set no line of F against a measurement. Counted from the valence band's top, O's line in four ionic oxides came out 1.1 to 1.4 eV too high in our tests, and any such error in the reference's line makes this shift too low."}, "notes": ["The spins were started in the crystal's ferromagnetic order, but without its U. The reference, LiF, is calculated with no moments allowed, so any shift includes what the moments themselves do.", "The reference is counted from its valence band's top, so the shift is higher than it would be from its Fermi level, by up to its gap. The reference's hole is corrected for its periodic images, and that is subtracted with it.", "The sites of F are numbered as the structure lists them, and a value without a site is the mean over its atoms.", "A positive shift is a higher binding energy than the reference's. The initial-state part is from the level's depth in the ground state, and the screening part is positive where the hole is screened less well than in the reference. Satellites, vibrations and surfaces are left out.", "The level's depth is from the crystal's own cell, and the screening part from two runs of the supercell with the same settings, with the hole and without. There the hole's atom is a species of its own, and the others may have softer PAW files.", "The reference was calculated at its measured structure.", "The remaining notes are on the crystal's structure and ground state.", "r²SCAN+U can choose the wrong magnetic order, or give one to a crystal that really has none."], "caution": "Some of these results are doubtful; see the notes after them.", "structure": {"cell": {"a": 15.493, "c": 5.869}, "sites": [["Ag", "3a", 0, 0, 0], ["Ag", "18f", 0.076, 0.2454, 0.5053], ["Ni", "3b", 0, 0, 0.5], ["F", "18f", 0.0467, 0.6031, 0.0202], ["F", "18f", 0.0458, 0.9247, 0.6967]], "relaxed_in": "r²SCAN+U (U = 2.4 eV on Ni)", "starting_structure": "a calculated one from the Alexandria database"}, "values": {"binding_energy_shift_eV": 0.29, "initial_state_part_eV": 3.38, "screening_part_eV": -3.08, "binding_energy_shift_by_site_eV": {"F1": 0.24, "F2": 0.34}, "initial_state_part_by_site_eV": {"F1": 3.49, "F2": 3.26}, "screening_part_by_site_eV": {"F1": -3.25, "F2": -2.92}, "counted_from": "the Fermi level", "reference_counted_from": "the valence band's top"}, "ground_state": {"method": "r²SCAN+U", "program": "our DFT code", "energy_above_hull_meV_per_atom": 93, "magnetic_order": "ferromagnetic"}, "notes_on_the_results": {"notes": ["Only the shift is given, since we have no measured line of the reference to set a scale.", "A magnetic oxide or halide that has no gap here may be a false metal, whose orbitals can rearrange throughout the supercell once the hole lowers the symmetry, and so make the hole too cheap. A cell of 20 atoms gives the same cost within 0.2 eV, which shows no sign of such a rearrangement. It doesn't tell whether the real crystal has a gap.", "The line of LiF is counted from r²SCAN's valence top, which usually lies too high in a salt. A metal has no such error to cancel that, so its energy here may be too low by 1 eV or more.", "The remaining notes are on the crystal's structure and ground state.", "The ground state's Fermi level lies about 0.6 eV below a gap of about 1.5 eV, with 3 holes between them for every 20 atoms.", "The crystal comes out as a metal with its U, which suits insulators: a U favours moments, and an order of charges or orbitals that would open a gap can be missed."]}, "run_times": {"this_property": ["Our DFT code, r²SCAN DFPT permittivity and Born charges with their ground state (2 atoms, 8×8×8 k-mesh, further k-points of its own for the field's response): 19 s on 4 vCPUs (Intel Xeon).", "pydefect, image-charge correction: 2 s on 4 vCPUs (AMD EPYC).", "Its runs, timed or not, include those on its reference."]}}